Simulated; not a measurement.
{"formula": "TaNb5Rh2", "space_group": "P-4m2", "property": "Bader charges", "method": {"name": "r²SCAN, with Bader's analysis of the density", "program": "our DFT code", "known_error": "In our tests on over 100 crystals, our DFT code's and VASP's mean charges of an element differed by 0.01 e in the median, and by about 0.3 e at most, in perchlorates, where our DFT code's match a calculation with all the electrons."}, "notes": ["A Bader charge is not an oxidation state: in a salt it's usually smaller, and in an alloy it also counts how the atoms share the space.", "Our own script averages the atoms' charges, and gives any maximum of the density on a bond between two like atoms of a non-metal or metalloid to those atoms.", "Electrons between the atoms, as in an electride, count as an atom's unless the density has a maximum there.", "The values leave out spin–orbit coupling."], "values": {"mean_charges_e": {"Ta": 0.53, "Nb": 0.62, "Rh": -1.82}, "mean_basin_volumes_Å3": {"Ta": 16.4, "Nb": 15.5, "Rh": 21.3}}, "structure": {"cell": {"a": 5.136, "c": 5.168}, "sites": [["Ta", "1a", 0, 0, 0], ["Nb", "1d", 0, 0, 0.5], ["Nb", "4k", 0.2494, 0.5, 0.2495], ["Rh", "2g", 0, 0.5, 0.7521]], "relaxed_in": "r²SCAN", "starting_structure": "a calculated one from the Open Quantum Materials Database"}, "ground_state": {"method": "r²SCAN", "program": "our DFT code", "energy_above_hull_meV_per_atom": 0, "magnetic_order": "none"}, "run_times": {"this_property": ["Our DFT code, r²SCAN single point with Bader charges (8 atoms, 640 k-points): 23 s on 4 vCPUs (AMD EPYC)."]}}